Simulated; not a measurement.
{"material": "amorphous W₉₀Si₁₀", "nominal_atomic_percent": {"Si": 10.0, "W": 90.0}, "how_its_cells_were_made": "The learned potential PET-MAD-S 1.6 cooled 6 melts of about 100 atoms (starting temperature 3400 to 3800 K) at 37 to 42 K/ps, with its pressure corrected to DFT's, to 45% of their starting temperature, and then to 300 K in a few ps. VASP, in r²SCAN at one k-point, without spin, then relaxed each glass's atoms and volume at 0 K. So fast a quench leaves more disorder than a real glass has, and the composition may really crystallise or unmix.", "cell": "Number 4 of 6. One cell's values scatter about the glass's.", "atoms_in_the_cell": {"Si": 10, "W": 90}, "structure": {"method": "A learned potential's quench, relaxed in r²SCAN by VASP.", "cubic_cell_side_angstrom": 11.705, "positions_angstrom": {"Si": [[0.04, 6.88, 8.31], [4.24, 10.45, 8.84], [5.64, 5.12, 6.32], [4.18, 8.85, 4.34], [0.12, 3.18, 4.93], [8.71, 6.96, 5.79], [7.19, 9.3, 3.7], [0.39, 7.38, 3.4], [3.32, 2.77, 0.05], [0.57, 5.04, 9.91]], "W": [[6.8, 1.71, 4.41], [9.69, 3.75, 1.76], [7.9, 4.32, 5.79], [8.77, 11.36, 4.05], [6.39, 7.95, 11.57], [10.16, 2.94, 6.89], [9.12, 1.66, 9.39], [10.29, 1.66, 0.15], [7.72, 2.92, 11.31], [7.99, 11.47, 11.3], [3.68, 11.12, 1.65], [7.61, 6.44, 9.73], [9.63, 5.49, 7.76], [10.89, 0.31, 7.85], [11.12, 1.38, 2.69], [3.83, 6.74, 6.13], [3.97, 1.31, 8.0], [3.8, 7.37, 0.48], [2.37, 3.04, 9.29], [7.58, 3.85, 8.69], [5.22, 10.29, 11.25], [9.28, 2.76, 4.22], [2.22, 8.97, 2.34], [11.53, 10.1, 3.71], [11.43, 8.83, 0.48], [9.23, 8.07, 8.17], [6.68, 7.06, 7.42], [8.22, 8.33, 1.63], [3.09, 5.2, 10.78], [1.43, 1.73, 6.66], [6.55, 0.75, 9.31], [2.34, 8.82, 8.04], [11.42, 9.38, 8.92], [6.65, 11.12, 1.97], [1.5, 7.53, 10.31], [0.74, 10.46, 6.41], [4.15, 1.57, 5.35], [10.51, 5.4, 4.69], [1.68, 11.68, 8.83], [3.24, 10.99, 6.42], [5.03, 5.23, 8.66], [6.19, 7.05, 4.61], [9.69, 10.8, 1.54], [8.17, 5.8, 0.52], [1.47, 5.77, 5.32], [5.37, 11.06, 4.29], [1.29, 1.18, 11.33], [11.6, 2.48, 9.32], [8.96, 9.0, 10.84], [6.01, 11.53, 6.87], [6.74, 3.68, 2.03], [5.23, 8.81, 2.18], [3.59, 4.55, 1.76], [3.42, 3.9, 6.72], [8.2, 5.61, 3.35], [5.1, 2.95, 9.84], [10.97, 0.74, 5.22], [5.69, 5.2, 11.31], [0.81, 4.65, 2.92], [2.28, 9.94, 10.87], [3.3, 6.54, 3.34], [1.97, 8.54, 5.15], [3.71, 0.58, 10.53], [5.73, 1.41, 0.37], [7.5, 9.4, 6.15], [9.87, 4.29, 10.66], [1.38, 6.56, 1.05], [9.94, 9.99, 6.18], [0.79, 11.08, 1.48], [10.92, 11.25, 10.55], [2.18, 0.13, 4.01], [10.48, 6.89, 10.54], [1.98, 1.99, 2.09], [8.21, 1.47, 1.96], [2.57, 3.27, 4.25], [10.5, 6.3, 1.65], [0.52, 4.43, 7.34], [4.45, 7.76, 9.52], [6.63, 9.3, 9.04], [2.44, 5.93, 8.27], [8.31, 1.17, 6.59], [9.63, 8.19, 3.77], [4.6, 1.74, 2.74], [5.28, 4.09, 4.17], [4.89, 8.98, 6.77], [11.32, 7.75, 6.01], [8.67, 10.73, 8.56], [5.86, 6.17, 2.11], [0.75, 3.8, 0.38], [5.98, 2.71, 6.96]]}}, "density": {"method": "The volume that VASP's r²SCAN gave after the learned potential's quench.", "known_error": "Against 31 measured amorphous metals it was 3% high on average, and its root-mean-square error in a change was 9%.", "g_per_cm3": 17.4}, "resistivity": {"method": "Calculated by the Kubo–Greenwood formula, in r²SCAN without spin, by our plane-wave PAW DFT code, at 500 eV on a shifted 3×3×3 mesh. The formula's delta function is broadened to a half-width of 0.1 eV at 1/e of its height. The conductivity is averaged over the axes. The structure is VASP's relaxed one, with no thermal motion, so the temperature enters only by the Fermi function. Spin–orbit coupling, localisation beyond the cell, and a real sample's impurities, voids and surfaces are left out.", "known_error": "It narrowly missed our bar on 93 measured amorphous metals with under 40% of Mn, Fe and Co. It was about 10% low on average, and the root-mean-square error of the logarithm was 26% (32% among films), against 53% for one constant. By a split made afterwards, the 71 that are based on transition metals give 21% against 28%, with 83% of clearly different pairs in the right order, where our bar is 85%. All ten that measure over 300 µΩ cm came out at 0.4 to 0.7 of that. Only one of the 93 held nitrogen, and none was a boride or phosphide of an early transition metal.", "cautions": ["Some of these results are doubtful; see the notes after them."], "at_300_k_microohm_cm": 165.0, "at_other_broadenings_microohm_cm": {"0.05 eV": 167.0, "0.2 eV": 153.0, "0.4 eV": 143.0}, "notes_on_the_results": {"cautions": ["In this cell, the program found no broadening at which the conductivity is level at 300 K.", "Among the checked alloys that were calculated at 100 to 200 µΩ cm, one constant did as well as this method (22%), so a small difference from another such alloy may not be real."]}}, "density_of_states": {"method": "Our sums over the same levels, in r²SCAN without spin, by our plane-wave PAW DFT code, each broadened by exp(−x²/s²) with s = 0.15 eV, and counting both spins.", "known_error": "It wasn't checked against measurements. A measured Sommerfeld coefficient is larger than the bare one, by the electrons' coupling to vibrations and spins.", "at_the_fermi_level_per_ev_and_atom": 0.59}, "run_times": ["r²SCAN ground state and Kubo–Greenwood sums in our DFT code (100 atoms): 271 s on 16 vCPUs (AMD EPYC)."]}